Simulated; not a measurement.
{"formula": "MgTiCuIn", "space_group": "P4mm", "property": "relaxed structure and formation energy", "method": {"name": "r²SCAN", "program": "dft", "known_error": "On alloys and other crystals with few anions or none in our tests, it missed measured formation enthalpies by 0.05 eV per atom and volumes by 1.5% on average. Its competing phases and elements may have used any of our builds. Put on one zero, their energies agreed within 0.13 meV per atom in nine of ten, but about one magnetic run in fifty ended in another state."}, "notes": ["A learned potential took the relaxation's first steps, and DFT finished it. No distortion of lower symmetry was looked for, except any that an order of spins or orbitals brings, so the crystal may be unstable against one.", "The hull is built from a list of measured and predicted phases of these elements, in the same method. Most of those were relaxed by a learned potential and then loosely by DFT, which in a few left the potential's cell as it was.", "In our tests the cohesive energies of 22 transition metals missed by 0.4 eV per atom on average, and a compound carries its elements' errors in proportion.", "The states at the Fermi level are averaged over about 0.1 eV.", "Our list of phases has no other structure of this formula, so none was compared.", "r²SCAN can give a metal moments that are too large, or that the real one lacks, and can choose the wrong order."], "caution": "Some of these results are doubtful; see the notes after them.", "values": {"formation_energy_eV_per_atom": -0.146, "energy_above_hull_meV_per_atom": 42, "cohesive_energy_eV_per_atom": 3.32, "band_gap_eV": 0.0, "states_at_fermi_level_per_eV_per_atom": 0.41, "unenhanced_sommerfeld_coefficient_mJ_per_K2_per_mol_of_atoms": 0.97, "density_g_per_cm3": 5.9, "volume_Å3_per_atom": 17.62, "magnetic_order": "ferromagnetic", "kind_of_order_is_decided_in_this_method": false, "net_moment_μB_per_formula_unit": 0.99, "dimensions_of_bonding": 3, "is_polar": true, "nearest_neighbours_Å": {"Ti–Cu": 2.64, "Mg–Cu": 2.7, "Ti–In": 3.03}, "neighbours": {"Mg": "4 Cu at 2.70 Å, 4 Mg at 3.05 Å, 4 In at 3.15 Å and 1 Ti at 3.15 Å", "Ti": "4 Cu at 2.64 Å, 4 In at 3.03 Å and 4 Ti at 3.05 Å", "Cu": "4 Ti at 2.64 Å, 4 Mg at 2.70 Å and 4 Cu at 3.05 Å [distorted cuboctahedron]", "In": "4 Ti at 3.03 Å, 4 In at 3.05 Å and 4 Mg at 3.15 Å [cuboctahedron]"}, "shortest_distances_of_other_pairs_Å": {"Cu–In": 3.66}, "lowest_mixture_of_other_formulas": [{"formula": "Ti2Cu2In", "space_group": "P4_2/mnm", "share_of_atoms": 0.625, "formation_energy_eV_per_atom": -0.223, "structure_is_by_analogy": true}, {"formula": "Mg2In", "space_group": "P-62m", "share_of_atoms": 0.375, "formation_energy_eV_per_atom": -0.13, "structure_is_from": "the Materials Project"}], "energy_above_that_mixture_meV_per_atom": 42}, "structure": {"cell": {"a": 3.05, "c": 7.575}, "sites": [["Mg", "1a", 0, 0, 0], ["Ti", "1a", 0, 0, 0.4157], ["Cu", "1b", 0.5, 0.5, 0.2138], ["In", "1b", 0.5, 0.5, 0.6974]], "relaxed_in": "r²SCAN", "before_relaxation": {"source": "a calculated one from the Alexandria database", "space_group": "P4mm", "cell": {"a": 3.068, "c": 7.667}, "sites": [["Mg", "1a", 0, 0, 0], ["Ti", "1a", 0, 0, 0.4148], ["Cu", "1b", 0.5, 0.5, 0.2162], ["In", "1b", 0.5, 0.5, 0.6956]]}}, "notes_on_the_results": {"notes": ["The formation energy is relative to hcp Mg, ω-Ti (lower in r²SCAN than its usual form), fcc Cu and tetragonal In.", "The magnetic order is undecided, since the lowest states are too close to rank with confidence."]}, "run_times": {"relaxation_and_ground_state": ["The learned potential PET-MAD, first guess at the structure, which DFT may not use (4 atoms): 11 s on 4 vCPUs (AMD EPYC).", "r²SCAN single point, 11 runs: from 8 s (4 atoms, 128 k-points, spin-polarised) to 35 s (8 atoms, 300 k-points, spin-polarised, light settings) on 4 vCPUs (AMD EPYC), summing to 3.3 min.", "r²SCAN single point, 4 runs (spin-polarised): from 17 s (8 atoms, 1,536 k-points) to 78 s (16 atoms, 768 k-points) on 16 vCPUs (AMD EPYC), summing to 2.3 min.", "r²SCAN relaxation (4 atoms, 576 k-points, spin-polarised, 5 steps): 19 s on 4 vCPUs (AMD EPYC).", "r²SCAN relaxation, 5 runs (spin-polarised): from 13 s (8 atoms, 288 k-points, 4 steps) to 56 s (16 atoms, 144 k-points, 6 steps) on 16 vCPUs (AMD EPYC), summing to 2.7 min.", "r²SCAN single point with band energies (4 atoms, 3,072 k-points, bands at 270 k-points, spin-polarised): 21 s on 16 vCPUs (AMD EPYC).", "Together these used 1.7 vCPU-hours."]}}